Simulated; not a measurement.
{"formula": "In2Te3", "space_group": "Imm2", "property": "relaxed structure and ground state", "method": {"name": "PBE+D3", "program": "dft", "in_general": "The crystal is relaxed with density functional theory in a plane-wave PAW code, using PBE+D3, with spin. That is PBE, a GGA functional, with the D3(BJ) correction for dispersion forces. DFT starts from a learned potential's guess (PET-MAD or PET-OMat) where that lies near the starting structure, and from the starting structure too where the guess goes far. A few collinear magnetic orders are tried wherever a moment survives, and the relaxation keeps the starting symmetry unless such an order lowers it. All this is at 0 K, for perfectly ordered crystals, without zero-point energy, spin–orbit coupling or a Hubbard U.", "caveats": ["Spin–orbit coupling, which is left out, may narrow or close this gap. In our tests on 257 tellurides, pooled over methods from PBE and r²SCAN to hybrids and G₀W₀, it took 0.2 eV off the gap in the median, and up to 0.6.", "The real crystal is zinc blende with a third of its In sites empty, at random or in a large superstructure. This is a small ordered model of it, in Imm2."]}, "values": {"volume_Å3_per_atom": 35.24, "density_g_per_cm3": 5.77, "formation_energy_eV_per_atom": -0.246, "band_gap_eV": 0.15, "least_direct_gap_eV": 0.18, "magnetic_order": "none"}, "structure": {"cell": {"a": 4.367, "b": 13.098, "c": 6.161}, "sites": [["In", "4d", 0, 0.1601, 0], ["Te", "2a", 0, 0, 0.2897], ["Te", "4d", 0, 0.3551, 0.2007]], "relaxed_in": "PBE+D3", "starting_structure": "a calculated one from the Materials Project", "before_relaxation": {"space_group": "Imm2", "cell": {"a": 4.474, "b": 13.414, "c": 6.449}, "sites": [["In", "4d", 0, 0.1613, 0], ["Te", "2a", 0, 0, 0.2669], ["Te", "4d", 0, 0.3476, 0.2166]]}}, "notes_on_the_results": {"notes": ["Relaxed In₂Te₃: space group Imm2, 5 atoms in the primitive cell, 35.24 Å³ per atom, 5.77 g/cm³", "Neighbours: In has 4 Te (1 at 2.75, 1 at 2.84 and 2 at 2.86 Å) [InTe₄ tetrahedron, angles 99 to 114°]. Te1 has 2 In at 2.75 Å (99° apart). Te2 has 3 In (1 at 2.84 and 2 at 2.86 Å).", "Formation energy: −0.246 eV per atom, from fcc In (space group Fm-3m, not its usual form) and trigonal Te (space group P3_121).", "Magnetism: no moments survive from a start with parallel spins.", "Band gap (PBE+D3): 0.15 eV, indirect, from the zone-boundary point k = (0, 1, 0) to Γ. The least direct gap is 0.18 eV, at Γ. Spin–orbit coupling, which is left out, may narrow or close this gap. In our tests on 257 tellurides, pooled over methods from PBE and r²SCAN to hybrids and G₀W₀, it took 0.2 eV off the gap in the median, and up to 0.6. Here k is in the reciprocal axes of the conventional cell."]}, "run_times": {"this_calculation": ["The learned potential PET-MAD, first guess at the structure, which DFT may not use (5 atoms): 16 s on 4 vCPUs (AMD EPYC).", "PBE+D3 single point, 3 runs (5 atoms): from 3 s (64 k-points, light settings) to 9 s (48 k-points, spin-polarised) on 4 vCPUs, summing to 17 s.", "PBE+D3 relaxation, 2 runs (5 atoms): 14 s (240 k-points, 2 steps) and 2.5 min (120 k-points, 9 steps) on 4 vCPUs.", "PBE+D3 single point with band energies, 3 runs (5 atoms, 135 k-points): from 4 s (bands at 4 k-points) to 16 s (bands at 15 k-points) on 4 vCPUs, summing to 32 s.", "s-dftd3, D3 dispersion energies at several volumes (5 atoms): 2 s on 4 vCPUs (AMD EPYC).", "Together these used 16 vCPU-minutes."]}}